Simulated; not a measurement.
{"formula": "Hf3NbS8", "space_group": "R-3m", "property": "electric field gradients and quadrupole couplings", "method": {"name": "r²SCAN+rVV10", "program": "dft", "known_error": "In our tests on 74 crystals, none a known magnet or with a U, 83 quadrupole couplings lay typically 10% from the measured ones, but small ones can be far off, and in four salts with nearly degenerate d orbitals Fe's Mössbauer splittings were mostly 1.6 to 3 times too large."}, "notes": ["Spin–orbit coupling is left out, which can move the gradients at and beside Hf. In our tests it moved some heavy elements' by next to nothing, and Bi's in Bi₂Se₃ by over half.", "The gradients are those of the magnetic state, whose order, uneven filling of the orbitals or slight distortion can give a site a gradient or an asymmetry that the structure's symmetry forbids."], "caution": "Some of these results are doubtful; see the notes after them.", "values": {"sites": null}, "structure": {"cell": {"a": 7.155, "c": 17.963}, "sites": [["Hf", "9d", 0.5, 0, 0.5], ["Nb", "3b", 0, 0, 0.5], ["S", "6c", 0, 0, 0.248], ["S", "18h", 0.164, 0.836, 0.5809]], "relaxed_in": "r²SCAN+rVV10", "starting_structure": "a calculated one from the Alexandria database"}, "ground_state": {"method": "r²SCAN+rVV10", "program": "dft", "energy_above_hull_meV_per_atom": 52, "magnetic_order": "antiferromagnetic"}, "notes_on_the_results": {"notes": ["The gradients are for atoms at rest. Vzz is the tensor's principal value of largest size, in 10²¹ V/m², and η its asymmetry. C_Q is the size of eQVzz/h, for ⁹³Nb, which has spin 9/2 and Q = −320 mb (Stone, IAEA, INDC(NDS)-0833, 2021). A site's number counts its element's sites in the structure's order. None is given as a value, since a gradient at Nb didn't settle.", "The gradient at Nb didn't settle, since its Vzz of about −1.97 changes by 0.55 on a coarser mesh of k-points.", "Vzz at other sites: Hf −4.79 (with η = 0.96, so of unsure sign), S1 −0.21, S2 +1.33.", "At another element's site that isn't called unsure, a coarser mesh of k-points may change the gradient by up to a quarter, or by 0.04 × 10²¹ V/m² where it is small.", "The remaining notes are on the crystal's structure and ground state.", "The crystal's relaxation began in space group C2/m with 12 atoms in the primitive cell, and ended within 0.03 Å of the higher symmetry of space group R-3m.", "DFT often gives a metal weak moments that the real one lacks, so this one's may not be real.", "The ground state's Fermi level lies about 0.4 eV above a gap of about 0.6 eV, with 2 electrons between them for every 24 atoms."]}, "run_times": {"this_property": ["r²SCAN+rVV10 single point with electric field gradients, 2 runs (24 atoms, spin-polarised): 1.9 min (192 k-points) and 2.5 min (405 k-points) on 16 vCPUs (AMD EPYC)."]}}